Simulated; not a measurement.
{"material": "Fm-3m VN(100) on P4₂/n Ag₄SiO₄(111)", "family": "metals on semiconductors and insulators", "design": {"substrate": "Ag4SiO4", "film": "VN", "fit": 1}, "method": "One abrupt interface between two stoichiometric slabs in vacuum, at 0 K, with the film strained to the substrate. Indices are on the axes of each space group's standard setting. Each crystal was relaxed beforehand in r²SCAN+rVV10 in VASP. The learned potential PET-MAD ranked its faces and endings, and with D3 chose the arrangement, and but for magnetic metals and some other magnets set the film's thinning and inner displacements and each slab's far face, which DFT holds as they are. r²SCAN+rVV10 in our DFT code (PAW, 480 eV, dipole correction) relaxed up to 6 Å on each side of the interface, and the same atoms of each slab alone, for up to three pairs of endings. The values are those of the pair with the highest work of separation less the cost of its two cuts, which is the potential's less what the bare slabs gain in DFT. Band edges are those of the unstrained bulk crystals in HSE06, plus any spin–orbit shift from r²SCAN in VASP, lined up by the atoms' potentials in each slab's middle, and followed to the interface along any field there.", "check_against_measurements": {"summary": "The barriers were compared with published measurements on 249 pairs, whatever face was measured and with a pair's two barriers related by its measured gap, and were 0.45 eV off for electrons and 0.53 for holes (root mean square), with the largest misses on wide gaps. Their differences between two substrates under one metal beat predicting none, though for electrons only narrowly without the gaps of over 5 eV, but those between two metals on one substrate didn't: they were 0.44 eV off against 0.38, though 70% of those measured at 0.2 eV or more had the right sign. The works were compared with those of 62 pairs, mostly from liquid drops on ceramics or glass and then raised by 28% (the median by which the solid metals' calculated surface energies exceed their liquids' measured surface tensions), and were 0.76 J/m² too high on average, most of all on nitrides, SiC and diamond, and their differences were worse than predicting none (1.04 against 0.54 J/m²). The dipole is unchecked. Where two metals' barriers were calculated to differ by 0.65 eV or more, the measured difference was typically a third of that, so a ranking of metals is the calculation's, and may not hold in real contacts. The 25 electron barriers that were calculated at 0.6 eV or less, with 1.5 eV or more for holes, were 0.5 eV too low on average. About a fifth of the library was added after this comparison: most of its magnets, ordered alloys and semimetals, every crystal of over 24 atoms, and those with Pr, Nd or a noble gas. Eleven electron barriers with those metals, seven of them Cr's, were then 0.77 eV off, or 0.43 without Cr on BN, which was 2.2 eV too low. Three more were stopped unfinished.", "properties": {"electron barrier": {"bar": "missed, with an error in a change of substrate of 0.63 eV, against a bar of 0.40 and 1.31 for predicting no change", "least_change_taken_as_resolved": "0.65 eV"}, "hole barrier": {"bar": "missed, with an error in a change of substrate of 0.80 eV, against a bar of 0.40 and 1.71 for predicting no change", "least_change_taken_as_resolved": "0.8 eV"}}, "failed": {"a barrier's change between two metals on one substrate": "an error of 0.44 eV, against a bar of 0.40 and 0.38 for predicting no change", "work of separation": "an error in a change of 1.04 J/m², against a bar of 0.45 and 0.54 for predicting no change"}}, "known_limit": "Against measurements of liquid metals on crystals with a gap, this method's works of separation did worse than predicting no change. They are those of ideal, clean faces, and can be many times the measured ones, above all on diamond, SiC and nitrides.", "warnings": ["VN is taken to have no magnetic order, and so has no spin here, whether or not r²SCAN would give it a moment.", "Nothing tests how far the two crystals would react in time, or whether this interface could be grown. Other faces, endings or oxygen contents can give very different values."], "caution": "Some of these results are doubtful; see the notes after them.", "substrate": {"formula": "Ag4SiO4", "space_group": "P4_2/n", "lattice_lengths_A": [7.396, 7.396, 4.676], "face": "(111)", "cells_in_the_ending": 1, "outer_planes_before_relaxing": "O, AgO at 0.6 Å, AgSiO at 1.0 Å, AgO at 1.4 Å", "on_the_relaxed_bare_face": "each element's outermost atom lies at a depth of 0.0 Å for O, 0.4 Å for Ag and 0.9 Å for Si", "hse06_gap_eV": 1.8, "r2scan_rvv10_gap_without_spin_orbit_coupling_eV": 0.93, "spin_orbit_coupling_included": true, "bare_ionisation_energy_eV": 6.45, "bare_electron_affinity_eV": 4.66}, "film": {"formula": "VN", "space_group": "Fm-3m", "lattice_lengths_A": [4.099, 4.099, 4.099], "face": "(100)", "cells_in_the_ending": 1, "outer_planes_before_relaxing": "VN, VN at 2.0 Å", "on_the_relaxed_bare_face": "each element's outermost atom lies at a depth of 0.0 Å for N and 0.3 Å for V", "note": "The lattice lengths are the unstrained crystal's, and the bare levels the strained film's.", "bare_work_function_eV": 3.73}, "fit": "9 cells of VN(100) on 1 of Ag₄SiO₄(111), with [011] along [01-1], in 73.4 Å² and 234 atoms; the film is strained by +1.7% and −4.6% in the plane and +1.1% along its normal", "values": {"electron_barrier_eV": 0.71, "hole_barrier_eV": 1.09, "work_of_separation_J_per_m2": 1.41, "shortest_distance_across_A": 1.81, "interface_dipole_eV": -1.64}, "standard_errors": {}, "definitions": {"electron_barrier_eV": "The substrate's conduction edge less the Fermi level.", "hole_barrier_eV": "The Fermi level less the substrate's valence edge.", "work_of_separation_J_per_m2": "The energy to part the interface into two relaxed slabs, with the film still strained.", "shortest_distance_across_A": "The shortest distance between an atom of the substrate and one of the film.", "interface_dipole_eV": "How far joining raises the film's levels against the substrate's, from where a common vacuum level puts them."}, "search": ["the learned potential PET-MAD, with D3's dispersion, relaxed 32 placings, and has a work of separation of 1.55 J/m² for this one", "Ag₄SiO₄ ends, before relaxing and in one cell of its face, in O, AgO at 0.6 Å, AgSiO at 1.0 Å, AgO at 1.4 Å", "VN ends, before relaxing and in one cell of its face, in VN, VN at 2.0 Å"], "other_endings": [], "bonding": "shortest distance across 1.81 Å (V–O, the film's atom first); contacts within 1.17 times their covalent radii and 0.7 Å of both atoms' shortest: V–O 5.5 per nm² at 1.81–2.00 Å, V–Ag 2.7 per nm² at 2.81–3.22 Å", "structure": {"cell_A": [[8.75, 0.0, 0.0], [-2.499, 8.386, 0.0], [0.0, 0.0, 50.4]], "symbols": "O Ag O O Ag Si O Ag Ag Ag Ag O Si Ag O O Ag O O Ag O O Ag Si O Ag Ag Ag Ag O Si Ag O O Ag O O Ag O O Ag Si O Ag Ag Ag Ag O Si Ag O O Ag O O Ag O O Ag Si O Ag Ag Ag Ag O Si Ag O O Ag O O Ag O O Ag Si O Ag Ag Ag Ag O Si Ag O O Ag O O Ag O O Ag Si O Ag Ag Ag Ag O Si Ag O O Ag O O Ag O O Ag Si O Ag Ag Ag Ag O Si Ag O O Ag O V N V N V N V N V N V N V N V N V N V N V N V N V N V N V N V N V N V N V N V N V N V N V N V N V N V N V N V N V N V N V N V N V N V N V N V N V N V N V N V N V N V N V N V N V N V N V N V N V N V N V N V N V N V N", "substrate_atoms": 126, "positions_from_the_learned_potential_A": [[5.31, 0.78, 7.04], [3.44, 0.18, 7.49], [7.31, 2.5, 7.66], [4.78, 3.38, 7.66], [0.13, 1.17, 7.89], [5.73, 2.07, 7.93], [-0.98, 8.0, 8.02], [2.67, 2.81, 8.14], [5.3, 5.15, 8.69], [-0.76, 4.13, 8.77], [2.08, 6.8, 9.36], [5.64, 1.65, 9.55], [-1.17, 7.32, 9.52], [4.44, 8.33, 9.81], [-0.21, 5.98, 9.61], [6.02, 6.89, 9.73], [3.79, 0.92, 10.35], [2.54, 3.1, 10.34], [1.82, 0.02, 10.64], [0.64, 2.37, 10.86], [4.68, 4.58, 11.09], [2.21, 5.55, 11.24], [6.28, 3.21, 11.32], [3.11, 4.21, 11.39], [7.61, 1.56, 11.63], [-0.22, 5.24, 11.7], [2.69, 7.34, 12.25], [5.46, 6.19, 12.23], [-0.36, 8.21, 12.75], [3.04, 3.58, 12.9], [7.5, 0.93, 13.13], [4.32, 1.89, 13.21], [5.91, 7.97, 13.26], [5.94, 0.55, 13.46], [1.3, 2.72, 13.74], [0.06, 4.94, 13.82], [8.06, 2.05, 14.18], [6.82, 4.27, 14.26], [2.18, 6.44, 14.54], [-0.29, 7.41, 14.74], [3.8, 5.1, 14.79], [0.62, 6.06, 14.87], [5.08, 3.41, 15.1], [5.98, 7.17, 15.25], [2.66, 0.85, 15.71], [2.97, 8.0, 15.77], [-0.36, 1.69, 16.24], [0.54, 5.44, 16.39], [5.0, 2.8, 16.61], [1.82, 3.75, 16.7], [5.91, 1.44, 16.75], [3.44, 2.42, 16.95], [-1.2, 4.59, 17.23], [6.31, 6.8, 17.31], [5.56, 3.92, 17.67], [4.32, 6.13, 17.75], [-0.32, 8.3, 18.03], [8.46, 0.89, 18.22], [1.3, 6.97, 18.27], [-1.88, 7.92, 18.36], [2.58, 5.27, 18.59], [5.98, 0.65, 18.73], [0.16, 2.72, 19.2], [2.97, 1.48, 19.26], [5.89, 3.55, 19.73], [-1.96, 7.31, 19.87], [2.5, 4.66, 20.1], [-0.68, 5.62, 20.19], [3.41, 3.31, 20.23], [0.94, 4.28, 20.43], [5.05, 6.45, 20.71], [6.31, 0.28, 20.79], [3.07, 5.78, 21.15], [1.82, 8.0, 21.23], [-0.32, 1.78, 21.51], [5.96, 2.75, 21.71], [1.3, 0.44, 21.76], [6.87, 1.4, 21.84], [0.08, 7.14, 22.07], [3.49, 2.51, 22.22], [6.41, 4.58, 22.68], [0.47, 3.34, 22.75], [3.39, 5.41, 23.21], [6.8, 0.78, 23.36], [-0.0, 6.52, 23.59], [5.57, 7.48, 23.67], [0.91, 5.17, 23.72], [-1.56, 6.14, 23.92], [2.55, 8.31, 24.2], [3.81, 2.14, 24.28], [0.57, 7.64, 24.64], [1.82, 1.47, 24.72], [5.93, 3.64, 25.0], [3.46, 4.61, 25.2], [7.56, 2.31, 25.25], [4.38, 3.26, 25.33], [0.08, 0.61, 25.56], [0.99, 4.37, 25.71], [4.04, 6.34, 26.28], [6.95, 5.35, 26.15], [1.1, 7.13, 26.64], [4.25, 2.67, 26.85], [0.04, 0.05, 27.1], [5.6, 0.96, 27.18], [-1.42, 7.19, 27.32], [4.76, 7.97, 27.41], [2.34, 2.06, 27.56], [2.31, 4.3, 29.1], [0.43, 1.29, 28.1], [-0.6, 3.41, 27.68], [4.33, 5.81, 29.63], [2.1, 6.95, 28.47], [5.22, 4.4, 28.19], [2.72, 5.83, 29.49], [6.41, 2.56, 28.87], [-1.48, 6.16, 29.36], [0.66, 8.09, 29.79], [4.74, 7.8, 30.03], [0.85, 0.89, 30.32], [2.02, 6.35, 30.92], [6.49, 2.66, 30.45], [3.07, 2.39, 30.34], [7.22, 1.27, 31.03], [5.05, 3.17, 31.06], [0.57, 4.01, 30.12], [7.51, 3.81, 31.05], [3.5, 5.18, 43.09], [1.98, 3.78, 43.36], [2.12, 6.58, 41.29], [3.51, 5.18, 41.15], [3.51, 5.18, 39.11], [2.12, 6.58, 39.11], [1.9, 6.5, 37.17], [3.31, 5.08, 37.02], [3.33, 5.07, 34.85], [1.94, 6.47, 35.0], [2.02, 6.42, 32.76], [3.37, 5.01, 32.79], [3.36, 2.38, 43.09], [1.84, 0.99, 43.36], [1.98, 3.78, 41.29], [3.37, 2.39, 41.15], [3.37, 2.39, 39.11], [1.98, 3.78, 39.11], [1.72, 3.6, 37.18], [3.19, 2.27, 37.04], [3.25, 2.37, 34.92], [1.77, 3.67, 35.04], [1.86, 3.74, 33.1], [3.2, 2.26, 32.95], [0.72, 7.97, 43.09], [-0.8, 6.58, 43.36], [1.84, 0.99, 41.29], [0.73, 7.98, 41.15], [0.73, 7.98, 39.11], [1.84, 0.99, 39.11], [1.64, 0.93, 37.16], [0.5, 7.85, 37.02], [0.53, 7.85, 34.87], [1.69, 0.92, 35.02], [1.63, 0.83, 33.0], [0.55, 7.84, 32.81], [6.42, 5.18, 43.09], [4.89, 3.78, 43.36], [5.04, 6.58, 41.29], [6.43, 5.18, 41.15], [6.43, 5.18, 39.11], [5.04, 6.58, 39.11], [4.84, 6.49, 37.16], [6.19, 5.06, 37.03], [6.17, 4.97, 34.89], [4.86, 6.48, 34.99], [4.73, 6.4, 33.05], [6.25, 5.15, 32.92], [6.28, 2.38, 43.09], [4.75, 0.99, 43.36], [4.9, 3.78, 41.29], [6.29, 2.39, 41.15], [6.29, 2.39, 39.11], [4.9, 3.78, 39.11], [4.63, 3.65, 37.18], [6.1, 2.27, 37.09], [6.26, 2.38, 35.05], [4.72, 3.66, 35.04], [4.85, 3.7, 32.92], [6.12, 2.25, 33.14], [3.64, 7.97, 43.09], [2.12, 6.58, 43.36], [4.76, 0.99, 41.29], [3.65, 7.98, 41.15], [3.65, 7.98, 39.11], [4.76, 0.99, 39.11], [4.5, 0.81, 37.18], [3.44, 7.85, 37.02], [3.37, 7.76, 34.86], [4.57, 0.88, 35.03], [4.43, 0.76, 33.11], [3.45, 7.89, 32.88], [0.58, 5.18, 43.09], [-0.94, 3.78, 43.36], [-0.79, 6.58, 41.29], [0.59, 5.18, 41.15], [0.59, 5.18, 39.11], [-0.8, 6.58, 39.11], [-1.06, 6.39, 37.18], [0.43, 5.09, 37.05], [0.48, 5.17, 34.88], [-1.02, 6.47, 35.0], [-0.92, 6.59, 33.06], [0.42, 5.1, 32.91], [0.45, 2.38, 43.09], [7.67, 0.99, 43.36], [-0.93, 3.78, 41.29], [0.45, 2.39, 41.15], [0.45, 2.39, 39.11], [-0.94, 3.78, 39.11], [7.62, 3.73, 37.13], [0.22, 2.26, 37.04], [0.19, 2.2, 34.89], [-1.04, 3.74, 35.06], [7.59, 3.7, 33.01], [0.33, 2.34, 32.91], [-2.19, 7.97, 43.09], [5.03, 6.58, 43.36], [7.68, 0.99, 41.29], [-2.18, 7.98, 41.15], [-2.18, 7.98, 39.11], [7.68, 0.99, 39.11], [7.42, 0.78, 37.17], [6.4, 7.88, 37.03], [-2.31, 7.99, 34.87], [7.45, 0.84, 35.04], [7.6, 1.02, 32.97], [6.35, 7.86, 32.87]], "relaxed_positions_A": [[5.31, 0.78, 7.04], [3.44, 0.18, 7.49], [7.31, 2.5, 7.66], [4.78, 3.38, 7.66], [0.13, 1.17, 7.89], [5.73, 2.07, 7.93], [-0.98, 8.0, 8.02], [2.67, 2.81, 8.14], [5.3, 5.15, 8.69], [-0.76, 4.13, 8.77], [2.08, 6.8, 9.36], [5.64, 1.65, 9.55], [-1.17, 7.32, 9.52], [4.44, 8.33, 9.81], [-0.21, 5.98, 9.61], [6.02, 6.89, 9.73], [3.79, 0.92, 10.35], [2.54, 3.1, 10.34], [1.82, 0.02, 10.64], [0.64, 2.37, 10.86], [4.68, 4.58, 11.09], [2.21, 5.55, 11.24], [6.28, 3.21, 11.32], [3.11, 4.21, 11.39], [7.61, 1.56, 11.63], [-0.22, 5.24, 11.7], [2.69, 7.34, 12.25], [5.46, 6.19, 12.23], [-0.36, 8.21, 12.75], [3.04, 3.58, 12.9], [7.5, 0.93, 13.13], [4.32, 1.89, 13.21], [5.91, 7.97, 13.26], [5.94, 0.55, 13.46], [1.3, 2.72, 13.74], [0.06, 4.94, 13.82], [8.06, 2.05, 14.18], [6.82, 4.27, 14.26], [2.18, 6.44, 14.54], [-0.29, 7.41, 14.74], [3.8, 5.1, 14.79], [0.62, 6.06, 14.87], [5.08, 3.41, 15.1], [5.98, 7.17, 15.25], [2.66, 0.85, 15.71], [2.97, 8.0, 15.77], [-0.36, 1.69, 16.24], [0.54, 5.44, 16.39], [5.0, 2.8, 16.61], [1.82, 3.75, 16.7], [5.91, 1.44, 16.75], [3.44, 2.42, 16.95], [-1.2, 4.59, 17.23], [6.31, 6.8, 17.31], [5.56, 3.92, 17.67], [4.32, 6.13, 17.75], [-0.32, 8.3, 18.03], [8.46, 0.89, 18.22], [1.3, 6.97, 18.27], [-1.88, 7.92, 18.36], [2.58, 5.27, 18.59], [5.98, 0.65, 18.73], [0.16, 2.72, 19.2], [2.97, 1.48, 19.26], [5.89, 3.55, 19.73], [-1.96, 7.31, 19.87], [2.5, 4.66, 20.1], [-0.68, 5.62, 20.19], [3.41, 3.31, 20.23], [0.94, 4.28, 20.43], [5.05, 6.45, 20.71], [6.31, 0.28, 20.79], [3.07, 5.78, 21.15], [1.82, 8.0, 21.23], [-0.32, 1.78, 21.51], [5.96, 2.75, 21.71], [1.3, 0.44, 21.76], [6.87, 1.4, 21.84], [0.08, 7.14, 22.07], [3.49, 2.51, 22.22], [6.41, 4.58, 22.68], [0.47, 3.34, 22.75], [3.39, 5.41, 23.21], [6.8, 0.78, 23.36], [0.0, 6.52, 23.59], [5.57, 7.48, 23.67], [0.91, 5.17, 23.72], [-1.56, 6.14, 23.92], [2.55, 8.31, 24.2], [3.81, 2.14, 24.28], [0.57, 7.64, 24.64], [1.82, 1.47, 24.72], [5.93, 3.64, 25.0], [3.46, 4.61, 25.2], [7.56, 2.31, 25.25], [4.38, 3.26, 25.33], [0.08, 0.61, 25.56], [0.99, 4.37, 25.71], [4.05, 6.32, 26.27], [6.99, 5.3, 26.16], [1.14, 7.1, 26.66], [4.25, 2.68, 26.86], [0.06, 0.05, 27.09], [5.59, 0.97, 27.18], [-1.36, 7.24, 27.27], [4.77, 7.94, 27.37], [2.31, 2.15, 27.6], [2.47, 4.22, 29.33], [0.4, 1.27, 28.14], [-0.53, 3.37, 27.71], [4.44, 5.84, 29.81], [2.24, 6.8, 28.49], [5.23, 4.43, 28.25], [2.83, 5.78, 29.61], [6.43, 2.53, 28.88], [-1.05, 5.83, 28.97], [0.73, 8.09, 29.52], [4.69, 7.97, 29.72], [0.9, 0.78, 30.32], [2.05, 6.32, 31.0], [6.54, 2.63, 30.46], [3.1, 2.23, 30.45], [7.16, 1.23, 31.08], [5.08, 3.11, 31.08], [0.65, 3.89, 30.2], [7.55, 3.76, 31.07], [3.32, 5.06, 43.17], [1.8, 3.67, 43.43], [1.94, 6.47, 41.37], [3.33, 5.07, 41.23], [3.33, 5.07, 39.19], [1.94, 6.46, 39.19], [1.96, 6.56, 37.21], [3.28, 5.07, 37.13], [3.29, 4.91, 35.04], [1.94, 6.44, 35.0], [1.93, 6.54, 32.79], [3.35, 5.0, 33.02], [3.18, 2.27, 43.17], [1.66, 0.88, 43.43], [1.8, 3.67, 41.37], [3.19, 2.28, 41.23], [3.19, 2.27, 39.19], [1.8, 3.67, 39.19], [1.65, 3.59, 37.25], [3.2, 2.27, 37.13], [3.21, 2.39, 35.01], [1.7, 3.62, 35.14], [1.81, 3.66, 33.19], [3.18, 2.24, 33.03], [0.54, 7.86, 43.17], [-0.98, 6.47, 43.43], [1.66, 0.88, 41.37], [0.55, 7.87, 41.23], [0.55, 7.86, 39.19], [1.66, 0.87, 39.19], [1.73, 0.93, 37.2], [0.46, 7.79, 37.08], [0.51, 7.89, 34.92], [1.66, 0.91, 35.08], [1.64, 0.78, 33.03], [0.46, 7.77, 32.84], [6.24, 5.06, 43.17], [4.71, 3.67, 43.43], [4.86, 6.47, 41.37], [6.25, 5.07, 41.23], [6.25, 5.07, 39.19], [4.86, 6.46, 39.19], [4.93, 6.49, 37.25], [6.16, 5.0, 37.06], [6.25, 4.98, 34.89], [4.85, 6.43, 35.02], [4.77, 6.49, 33.1], [6.19, 5.11, 32.81], [6.1, 2.27, 43.17], [4.57, 0.88, 43.43], [4.72, 3.67, 41.37], [6.11, 2.28, 41.23], [6.11, 2.27, 39.19], [4.72, 3.67, 39.19], [4.6, 3.66, 37.14], [6.07, 2.24, 37.19], [6.24, 2.27, 35.16], [4.77, 3.64, 35.01], [4.88, 3.73, 32.84], [6.09, 2.25, 33.23], [3.46, 7.86, 43.17], [1.93, 6.47, 43.43], [4.58, 0.88, 41.37], [3.47, 7.87, 41.23], [3.47, 7.86, 39.19], [4.58, 0.87, 39.19], [4.49, 0.71, 37.24], [3.51, 7.85, 37.1], [3.32, 7.75, 34.96], [4.55, 0.87, 35.13], [4.46, 0.72, 33.17], [3.45, 7.87, 32.93], [0.4, 5.06, 43.17], [-1.12, 3.67, 43.43], [-0.97, 6.47, 41.37], [0.41, 5.07, 41.23], [0.41, 5.07, 39.19], [-0.98, 6.46, 39.19], [-1.11, 6.33, 37.26], [0.41, 5.09, 37.12], [0.5, 5.18, 34.98], [-1.02, 6.45, 35.03], [-1.12, 6.36, 33.09], [0.39, 5.07, 32.98], [0.27, 2.27, 43.17], [7.49, 0.88, 43.43], [-1.11, 3.67, 41.37], [0.27, 2.28, 41.23], [0.27, 2.27, 39.19], [-1.12, 3.67, 39.19], [7.61, 3.7, 37.19], [0.21, 2.23, 37.11], [0.14, 2.15, 34.93], [-1.05, 3.68, 35.11], [7.59, 3.71, 33.07], [0.3, 2.3, 32.95], [-2.37, 7.86, 43.17], [4.85, 6.47, 43.43], [7.5, 0.88, 41.37], [-2.36, 7.87, 41.23], [-2.36, 7.86, 39.19], [7.5, 0.87, 39.19], [7.51, 0.83, 37.19], [6.43, 7.86, 37.08], [-2.33, 7.92, 34.87], [7.43, 0.76, 35.08], [7.57, 0.99, 33.02], [6.33, 7.84, 32.78]], "largest_force_eV_per_A": 0.081}, "notes_on_the_results": {"warnings": ["The joined cell has rearranged, moving an atom of O in Ag₄SiO₄ by 2.0 Å, and another search could end elsewhere.", "The calculated cell of Ag₄SiO₄ differs in shape from its measured one by over 5%, so the fit and the strains may not be the real crystal's."]}, "run_times": ["structure search with the learned potential PET-MAD and D3 (234 atoms): 811 s on 16 vCPUs (AMD EPYC).", "r²SCAN+rVV10 potentials and edges of a bulk crystal in our DFT code (18 atoms): 8 s on 16 vCPUs (AMD EPYC).", "HSE06 band edges of a bulk crystal in our DFT code (18 atoms): 10 s on 16 vCPUs (AMD EPYC).", "r²SCAN+rVV10 relaxation of a slab in our DFT code, 6 runs (108 to 234 atoms): 149 to 3,854 s each on 16 vCPUs (Intel Xeon).", "r²SCAN+rVV10 single point of a slab in our DFT code (234 atoms): 626 s on 60 vCPUs (Intel Xeon).", "r²SCAN+rVV10 single point of a slab in our DFT code, 2 runs (108 to 126 atoms): 125 to 253 s each on 16 vCPUs (Intel Xeon)."]}